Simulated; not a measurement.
{"formula": "NiPS3", "space_group": "C2/m", "property": "formation and cohesive energy", "units": {"formation energy": "eV per atom", "cohesive energy": "eV per atom"}, "notes": ["These energies are for 0 K, without zero-point motion, and without spin–orbit coupling unless their method names it.", "The starting structure is a calculated one from the Materials Project, with 10 atoms in the primitive cell.", "Each ground state has the lowest of a few collinear magnetic orders, which needn't be the real crystal's.", "A method without structure_from relaxed the crystal itself. Its time sums all of its runs on this crystal, with any search of magnetic orders. A method with structure_from starts from that ground state, whose runs its time leaves out, and so does one with relaxed_again_from, which then relaxes the crystal by its own method. Runs on elements and free atoms, which many crystals share, are mostly left out too. Machines differ, so like runs' times can differ severalfold. K-points are counted before symmetry."], "notes_on_several_methods": [{"methods": ["B3LYP", "HSE06", "HSE06+D3", "HSEsol", "PBE0", "r²SCAN0", "r²SCANh"], "note": "Elemental Ni's magnetic order and energy are in doubt, since its d orbitals have several states. In our tests in HSE06, a ferromagnet of lower symmetry lay 0.05 eV per atom below the cubic one that was compared."}], "caution": "Some of these results are doubtful; see the notes after them.", "calculated": {"the local density approximation": [{"method": "LDA", "program": "our DFT code", "notes": ["The ground state's runs didn't search the filling of the open d or f shell, so a state of lower energy, perhaps with a gap, may have been missed.", "Its PAW files were made for PBE, and in tests two programs' LDA formation energies typically differed by 0.01 eV per atom, and by 0.02 in oxides."], "values": {"formation energy": -0.298}, "magnetic_order": "antiferromagnetic", "vCPU_hours": 1.6, "longest_run": "Our DFT code, LDA relaxation (20 atoms, 252 k-points, spin-polarised, 2 steps): 51 s on 16 vCPUs (AMD EPYC)"}], "GGAs": [{"method": "BLYP", "program": "our DFT code", "caution": "Some of these results are doubtful; see the notes after them.", "values": {"formation energy": -0.215}, "magnetic_order": "antiferromagnetic", "vCPU_hours": 2.2, "longest_run": "Our DFT code, BLYP relaxation (10 atoms, 100 k-points, spin-polarised, 29 steps): 80 s on 16 vCPUs (Intel Xeon)"}, {"method": "PBE", "program": "VASP 6.6.1", "values": {"formation energy": -0.253}, "magnetic_order": "antiferromagnetic"}, {"method": "PBE", "program": "our DFT code", "values": {"formation energy": -0.254}, "magnetic_order": "antiferromagnetic", "vCPU_hours": 1.3, "longest_run": "Our DFT code, PBE relaxation (20 atoms, 54 k-points, spin-polarised, 11 steps): 37 s on 16 vCPUs (Intel Xeon)"}, {"method": "PBEsol", "program": "our DFT code", "values": {"formation energy": -0.288}, "magnetic_order": "antiferromagnetic", "vCPU_hours": 1.8, "longest_run": "Our DFT code, PBEsol relaxation (10 atoms, 192 k-points, spin-polarised, 13 steps): 39 s on 16 vCPUs (AMD EPYC)"}, {"method": "PBEsol", "program": "VASP 6.6.1", "values": {"formation energy": -0.285}, "magnetic_order": "antiferromagnetic"}, {"method": "revPBE", "program": "our DFT code", "caution": "Some of these results are doubtful; see the notes after them.", "values": {"formation energy": -0.208}, "magnetic_order": "antiferromagnetic", "vCPU_hours": 1.9, "longest_run": "Our DFT code, revPBE relaxation (20 atoms, 45 k-points, spin-polarised, 11 steps): 59 s on 16 vCPUs (Intel Xeon)"}, {"method": "RPBE", "program": "our DFT code", "caution": "Some of these results are doubtful; see the notes after them.", "values": {"formation energy": -0.203}, "magnetic_order": "antiferromagnetic", "vCPU_hours": 1.5, "longest_run": "Our DFT code, RPBE single point with band energies (20 atoms, 96 k-points, bands at 108 k-points, spin-polarised): 73 s on 16 vCPUs (Intel Xeon)"}], "GGAs with dispersion forces": [{"method": "BEEF-vdW", "program": "VASP 6.6.1", "values": {"formation energy": -0.253}, "magnetic_order": "antiferromagnetic"}, {"method": "optB86b-vdW", "program": "VASP 6.6.1", "values": {"formation energy": -0.283}, "magnetic_order": "antiferromagnetic"}, {"method": "optB88-vdW", "program": "VASP 6.6.1", "values": {"formation energy": -0.287}, "magnetic_order": "antiferromagnetic"}, {"method": "PBE+D3", "program": "our DFT code", "caution": "Some of these results are doubtful; see the notes after them.", "values": {"formation energy": -0.294}, "magnetic_order": "antiferromagnetic", "vCPU_hours": 1.4, "longest_run": "Our DFT code, PBE+D3 single point with band energies (20 atoms, 120 k-points, bands at 147 k-points, spin-polarised): 61 s on 16 vCPUs (Intel Xeon)", "notes_on_the_results": {"notes": ["D3's coefficients change steeply with this crystal's size, which may have given it a false cell, energy, modulus or magnetic order."]}}, {"method": "rev-vdW-DF2", "program": "VASP 6.6.1", "values": {"formation energy": -0.283}, "magnetic_order": "antiferromagnetic"}, {"method": "revPBE+D3", "program": "our DFT code", "caution": "Some of these results are doubtful; see the notes after them.", "values": {"formation energy": -0.315}, "magnetic_order": "antiferromagnetic", "vCPU_hours": 1.6, "longest_run": "Our DFT code, revPBE+D3 single point with band energies (20 atoms, 126 k-points, bands at 50 k-points, spin-polarised): 52 s on 16 vCPUs (AMD EPYC)", "notes_on_the_results": {"notes": ["D3's coefficients change steeply with this crystal's size, which may have given it a false cell, energy, modulus or magnetic order."]}}, {"method": "rVV10", "program": "VASP 6.6.1", "values": {"formation energy": -0.271}, "magnetic_order": "antiferromagnetic"}, {"method": "vdW-DF-cx", "program": "VASP 6.6.1", "values": {"formation energy": -0.285}, "magnetic_order": "antiferromagnetic"}, {"method": "vdW-DF2", "program": "VASP 6.6.1", "values": {"formation energy": -0.267}, "magnetic_order": "antiferromagnetic"}, {"method": "vdW-DF3-opt2", "program": "VASP 6.6.1", "values": {"formation energy": -0.288}, "magnetic_order": "antiferromagnetic"}], "meta-GGAs": [{"method": "LAK", "program": "VASP 6.6.1", "values": {"formation energy": -0.485}, "magnetic_order": "antiferromagnetic"}, {"method": "MS2", "program": "VASP 6.6.1", "values": {"formation energy": -0.408}, "magnetic_order": "antiferromagnetic"}, {"method": "revTPSS", "program": "VASP 6.6.1", "notes": ["In our tests this functional took one or more elements, which it isn't run on, to energies that seem too low by over 0.1 eV per atom. A compound could do the same."], "caution": "Some of these results are doubtful; see the notes after them.", "values": {"formation energy": -0.26}, "magnetic_order": "antiferromagnetic"}, {"method": "r²SCAN", "program": "our DFT code", "values": {"formation energy": -0.42, "cohesive energy": 3.8}, "magnetic_order": "antiferromagnetic", "vCPU_hours": 0.95, "longest_run": "Our DFT code, r²SCAN single point (20 atoms, 18 k-points, spin-polarised, light settings): 37 s on 4 vCPUs (Intel Xeon)"}, {"method": "r²SCAN", "program": "VASP 6.6.1", "values": {"formation energy": -0.421, "cohesive energy": 3.79}, "magnetic_order": "antiferromagnetic"}, {"method": "r²SCAN+D3", "program": "our DFT code", "values": {"formation energy": -0.428}, "magnetic_order": "antiferromagnetic", "vCPU_hours": 1.1, "longest_run": "Our DFT code, r²SCAN+D3 single point with band energies (20 atoms, 96 k-points, bands at 77 k-points, spin-polarised): 41 s on 16 vCPUs (Intel Xeon)"}, {"method": "r²SCAN+D4", "program": "our DFT code", "values": {"formation energy": -0.431}, "magnetic_order": "antiferromagnetic", "vCPU_hours": 1.1, "longest_run": "Our DFT code, r²SCAN+D4 single point with band energies (20 atoms, 96 k-points, bands at 77 k-points, spin-polarised): 30 s on 16 vCPUs (Intel Xeon)"}, {"method": "r²SCAN+rVV10", "program": "our DFT code", "values": {"formation energy": -0.428, "cohesive energy": 3.97}, "magnetic_order": "antiferromagnetic", "vCPU_hours": 1.3, "longest_run": "Our DFT code, r²SCAN+rVV10 single point (10 atoms, 80 k-points, spin-polarised, light settings): 30 s on 4 vCPUs (Intel Xeon)"}, {"method": "r²SCAN-L", "program": "VASP 6.6.1", "notes": ["In our tests this functional took one or more elements, which it isn't run on, to energies that seem too low by over 0.1 eV per atom. A compound could do the same."], "values": {"formation energy": -0.358}, "magnetic_order": "antiferromagnetic"}], "hybrid functionals": [{"method": "B3LYP", "program": "our DFT code", "caution": "Some of these results are doubtful; see the notes after them.", "values": {"formation energy": -0.47}, "magnetic_order": "antiferromagnetic", "vCPU_hours": 8.8, "longest_run": "Our DFT code, B3LYP relaxation (20 atoms, 18 k-points, spin-polarised, 24 steps): 11 min on 16 vCPUs (Intel Xeon)"}, {"method": "HSE06", "program": "our DFT code", "values": {"formation energy": -0.549}, "magnetic_order": "antiferromagnetic", "vCPU_hours": 5.0, "longest_run": "Our DFT code, HSE06 single point (20 atoms, 18 k-points, spin-polarised): 3.9 min on 16 vCPUs (AMD EPYC)", "notes_on_the_results": {"notes": ["Its formation energy is from fcc Ni (space group Fm-3m, antiferromagnetic in the lowest state that our search found in HSE06, unlike the real metal), black P (space group Cmce; measured enthalpies usually start from red P or else from white P, which lies higher) and orthorhombic S₈ (space group Fddd)."]}}, {"method": "HSE06+D3", "program": "our DFT code", "caution": "Some of these results are doubtful; see the notes after them.", "values": {"formation energy": -0.57}, "magnetic_order": "antiferromagnetic", "vCPU_hours": 4.1, "longest_run": "Our DFT code, HSE06+D3 single point (20 atoms, 18 k-points, spin-polarised): 3.5 min on 16 vCPUs (AMD EPYC)", "notes_on_the_results": {"notes": ["D3's coefficients change steeply with this crystal's size, which may have given it a false cell, energy, modulus or magnetic order."]}}, {"method": "HSEsol", "program": "our DFT code", "values": {"formation energy": -0.551}, "magnetic_order": "antiferromagnetic", "vCPU_hours": 20, "longest_run": "Our DFT code, HSEsol relaxation (20 atoms, 18 k-points, spin-polarised, 6 steps): 38 min on 16 vCPUs (AMD EPYC)"}, {"method": "PBE0", "program": "our DFT code", "values": {"formation energy": -0.556}, "magnetic_order": "antiferromagnetic", "vCPU_hours": 6.0, "longest_run": "Our DFT code, PBE0 single point (20 atoms, 18 k-points, spin-polarised): 6.5 min on 16 vCPUs (Intel Xeon)", "notes_on_the_results": {"notes": ["Its formation energy is from fcc Ni (space group Fm-3m, antiferromagnetic in the lowest state that our search found in PBE0, unlike the real metal), black P (space group Cmce; measured enthalpies usually start from red P or else from white P, which lies higher) and orthorhombic S₈ (space group Fddd)."]}}, {"method": "r²SCAN0", "program": "our DFT code", "values": {"formation energy": -0.682}, "magnetic_order": "antiferromagnetic", "vCPU_hours": 5.1, "longest_run": "Our DFT code, r²SCAN0 single point (20 atoms, 18 k-points, spin-polarised): 5.7 min on 16 vCPUs (Intel Xeon)", "notes_on_the_results": {"notes": ["Its formation energy is from fcc Ni (space group Fm-3m, antiferromagnetic in the lowest state that our search found in r²SCAN0, unlike the real metal), black P (space group Cmce; measured enthalpies usually start from red P or else from white P, which lies higher) and orthorhombic S₈ (space group Fddd)."]}}, {"method": "r²SCANh", "program": "our DFT code", "values": {"formation energy": -0.531}, "magnetic_order": "antiferromagnetic", "vCPU_hours": 4.9, "longest_run": "Our DFT code, r²SCANh single point (20 atoms, 18 k-points, spin-polarised): 5.1 min on 16 vCPUs (Intel Xeon)"}]}, "without_a_value": [{"methods": ["SCAN in VASP"], "why": "Our set-up doesn't run it."}, {"methods": ["AM05 in VASP"], "why": "It ran, and gave no value of this that we count. Its report says: Elemental S couldn't be calculated in AM05, so there is no formation energy."}, {"methods": ["r²SCAN in ABINIT"], "why": "It gave no result. It was stopped before it finished."}, {"methods": ["PBE+U in our DFT code"], "why": "It ran, and gave no value of this that we count."}, {"methods": ["OFR2 in VASP"], "why": "It gave no result. The electrons settled in another state when the bands were calculated."}], "notes_on_the_results": {"notes_on_several_methods": [{"methods": ["LDA", "BLYP", "PBE", "PBEsol", "revPBE", "RPBE", "BEEF-vdW", "optB86b-vdW", "optB88-vdW", "PBE+D3", "rev-vdW-DF2", "revPBE+D3", "rVV10", "vdW-DF-cx", "vdW-DF2", "vdW-DF3-opt2", "LAK", "MS2", "revTPSS", "r²SCAN", "r²SCAN+D3", "r²SCAN+D4", "r²SCAN+rVV10", "r²SCAN-L", "B3LYP", "HSE06+D3", "HSEsol", "r²SCANh"], "note": "Its formation energy is from ferromagnetic fcc Ni (space group Fm-3m), black P (space group Cmce; measured enthalpies usually start from red P or else from white P, which lies higher) and orthorhombic S₈ (space group Fddd)."}, {"methods": ["BLYP", "revPBE", "RPBE", "revTPSS", "B3LYP"], "note": "Its relaxation moved far from the starting structure, so its bonding may differ from the real crystal's."}, {"methods": ["BLYP", "revPBE", "RPBE", "B3LYP"], "note": "Its layers, chains or molecules are all but unbound in this functional, so its volume probably depends on where the relaxation stopped."}]}}